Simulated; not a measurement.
{"formula": "Mn5Sn", "space_group": "Cmmm", "property": "magnetocrystalline anisotropy and orbital moments", "method": {"name": "r²SCAN with spin–orbit coupling, in the projected form, by second variation, summed by tetrahedra", "program": "dft", "known_error": "On 20 ferromagnetic metals in our tests, given their measured structures and orders, it had the measured easy direction for 16 and the anisotropy constant within a factor of two for 10, but another order can reverse its sign. r²SCAN has no unique form for spins that can tilt. On 60 random magnets with small cells, in the DFT code but with smearing, older PAW data and coarser k-meshes, the spin–orbit part in its multicollinear form, which we trust less, differed from the projected form's by a median of 21%, and had the other sign for 6. In the projected form, second variation came within 10% of self-consistent runs for 56 of the 58 of those that had both."}, "notes": ["These values belong to the calculated collinear order, which may well not be the real one, and another order would have others.", "The anisotropy is for 0 K, and includes the dipolar energy. We haven't tested the orbital moments against measurements.", "The remaining notes are on the crystal's structure and ground state.", "r²SCAN can give a metal moments that are too large, or that the real one lacks, and can choose the wrong order.", "r²SCAN's large moments on Mn made several metals' volumes over 5% too large in our tests."], "structure": {"cell": {"a": 4.06, "b": 11.736, "c": 4.064}, "sites": [["Mn", "2a", 0, 0, 0], ["Mn", "4i", 0, 0.3273, 0], ["Mn", "4j", 0, 0.1759, 0.5], ["Sn", "2c", 0.5, 0, 0.5]], "relaxed_in": "r²SCAN", "starting_structure": "a calculated one from the Alexandria database"}, "values": {"anisotropy_constant_MJ_per_m3": 0.22, "anisotropy_energy_meV_per_magnetic_atom": 0.027, "easy_axis": "c", "hard_axis": "b", "direction_is_clear_of_the_k_point_error": true, "orbital_moments_μB": {"spins along c": {"Mn1": 0.008, "Mn2": 0.008, "Mn3": 0.011}, "spins along a": {"Mn1": 0.009, "Mn2": 0.012, "Mn3": 0.009}}}, "ground_state": {"method": "r²SCAN", "program": "dft", "energy_above_hull_meV_per_atom": 0, "magnetic_order": "antiferromagnetic"}, "notes_on_the_results": {"notes": ["In the calculated order, spins are opposed in all of the Mn3–Mn3 pairs at 2.67 Å and in all of the Mn2–Mn3 pairs at 2.70 Å. An element's sites are numbered as they come in the structure. The real crystal's pattern can be another.", "Spin–orbit coupling is added to the collinear state by second variation. In r²SCAN the spin moments within atomic spheres are Mn1 ±4.06, Mn2 ±3.83, Mn3 ±3.84, Sn ±0.04 μB.", "The easiest direction is c. Spins along a cost 0.0270 meV per magnetic atom more, and along b, the hardest, 0.1941. The barrier between the first two is K = 0.224 MJ/m³, to within about 0.028 from the k-points and how they are summed.", "In meV per magnetic atom, the energy along a less that along c is made of +0.0224 from spin–orbit coupling in second variation with smearing, +0.0028 from removing the smearing and +0.0018 from the dipolar fields between the atoms (without a sample's shape). Half the change in each element's spin–orbit energy is Mn +0.0082, Sn +0.0141. That splits what two elements cause together equally between them, and would add up to the first part if second order were exact.", "Orbital moments are means over a site's atoms, projected on orthogonalised (Löwdin) atomic orbitals, in second variation, and positive where parallel to the atom's spin.", "The dipolar part is summed over the spin density of the run without spin–orbit coupling. It leaves out each atom's field on itself, taking an atom to be all the points that lie nearest to it. With touching spheres as the atoms, it would be +0.0019 meV per magnetic atom, in place of +0.0018.", "In its projected form, r²SCAN sees the spin density only along the direction that is being tested, so a tilt of the spins away from that direction has no exchange field.", "The finest k-mesh has 1,600 points. The directions' energies are summed on it by tetrahedra, which have no smearing but converge more slowly with the k-mesh. The density, the spin and orbital moments and the elements' shares have a Gaussian smearing of 0.1 eV. The PAW data and the cutoff, of 528 eV, are the defaults of the DFT code."]}, "run_times": {"this_property": ["r²SCAN single point (12 atoms, 200 k-points, spin-polarised): 12 s on 8 vCPUs (Intel Xeon).", "NumPy and SciPy, dipolar sum over the spin density: 4 s on 8 vCPUs (Intel Xeon).", "r²SCAN single point with force-theorem magnetic anisotropy, continued from the converged state (12 atoms, 200 k-points, 1,600-point k-mesh for the non-self-consistent bands, spin-polarised): 2.9 min on 8 vCPUs (Intel Xeon).", "Together these used 25 vCPU-minutes."]}}